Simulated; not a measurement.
{"fragment": "AlCl", "formula": "AlCl", "covered_by": "Al*, 23 in the cell, or 15.7 a nm²", "face": "θ-CuAl₂(001)", "about": "Part of a network of reactions for the thermal atomic layer deposition of CuAl2 on itself. The slab was cut from the crystal at rev-vdW-DF2's lattice (a = 6.044, c = 4.870 Å), and is 7.1 Å thick, with its lowest 55% of atoms held and Al outermost. In rev-vdW-DF2 it had the lowest surface energy of 29 endings of 9 low-index faces that aren't polar, each in its smallest cell, at chemical potentials midway between those of the film's equilibria with its two neighbouring solids. In rev-vdW-DF2's tests of this slab with Cl, CO and an adatom, a finer k-mesh than the energies' moved an energy of adsorption by up to 0.07 eV (5.8%), a wider cell (where the site was the same) by 0.02 eV (1.8%), and more held layers by 0.10 eV (8.0%), where the percentages are of those energies' mean size. The film is taken to be this form of the crystal, though it may grow in another, or be amorphous.", "method": "Plane-wave PAW DFT in our DFT code. rev-vdW-DF2 made the structures and vibrations, from starts that learned potentials proposed, and r²SCAN+rVV10, optB88-vdW and RPBE are single points on those structures. optB88-vdW is close kin to rev-vdW-DF2, so their agreement shows little. RPBE has no dispersion, so it binds large fragments too weakly, to the slab and to each other. A star marks what is adsorbed. Energies are electronic, with no zero-point energy unless they say so. PET-MAD ran with D3 dispersion. The slab is Al64Cu24, with its lowest 48 atoms held, in a cell of 1.46 nm² by 27.5 Å, with a dipole correction. Its k-mesh is 3×3 for structures and 3×3 for energies, which are extrapolated from a Gaussian smearing of 0.2 eV. Each energy had a search for lower electronic states. rev-vdW-DF2's also tested for a magnet, and the other methods have spin only where it found one. In a bond or a structure the slab's atoms are marked (s) and the layer's (l), and z is from the slab's highest atom under the layer alone. Atoms count as bonded within 1.22 times the sum of their covalent radii plus 0.1 Å, and hollows of different stacking aren't told apart. Wavenumbers are with the slab held still, so by the reduced mass the stretch of a bond to one of its atoms is too low, by up to about half where that atom is much the lighter. The layer is held still too, so the stretch of a heavy atom's bond to one of its light atoms can be several times too low. The layer serves as the surface. Its atoms stay near their places in the lowest arrangement found in which all touch the slab, and none of the slab's moves by over about 1.8 Å. Each energy is taken against that layer alone. Whatever the equation names is added to the whole layer. Whether such a layer would form, or last at a process's temperature, isn't tested here.", "the_layer_alone_in_rev-vdW-DF2": {"copies_by_their_bonds": {"Al to 4 Al and 1 Cu": 7, "Al to 1 Al": 6, "Al to 2 Al": 5, "Al to 3 Al": 3, "no bond to the slab": 2}, "contacts_of_bonding_length_between_copies": {"Al–Al": 59}}, "known_errors": ["Against 9 binding energies of H, O and small molecules on Ru, Rh and Ir, derived from measurements, the mean absolute error was 0.33 eV (29% of the mean size) in rev-vdW-DF2, 0.49 (43%) in r²SCAN+rVV10, 0.33 (29%) in optB88-vdW and 0.29 (25%) in RPBE. In rev-vdW-DF2, all of them were too strong. RPBE's error is mostly that of NH₃ and two alkanes, which it binds too weakly or not at all. In rev-vdW-DF2, 7 differences between them of over 0.2 eV (0.61 on average) were 25% off, and 100% had the right sign. So rev-vdW-DF2 missed our pass mark (0.2 eV and 25%, with differences under 50% off and 85% right in sign). Trends between faces are barely tested. No measured case had a halogen, a precursor or a large ligand, or was on Mo or a compound.", "In all 26 whole reactions that were checked against tabulated enthalpies (of metal halides, carbonyls and RuO₄), all four methods put the way from the gaseous precursor to the film too far uphill, by a mean 1.6 to 1.9 eV a molecule (47% to 57% of the mean size). Their spread doesn't show this error, and how it's shared among the steps is unknown.", "That check is of clean faces. Among spectators only two values were checked, water's binding among O on Ru and CO's barrier to burning among O on Rh (with 0.44 of a layer, against the measured 0.5), and the mean absolute error was 0.18 eV (20% of the mean size) in rev-vdW-DF2, 0.33 (37%) in r²SCAN+rVV10, 0.18 (21%) in optB88-vdW and 0.27 (30%) in RPBE. These are too few for a pass.", "A lower arrangement may exist. A fragment that is no step's reactant has seldom had such a start.", "Of 161 random states and tops on covered faces, a search twice as long from another seed found one lower by over 0.1 eV for 29 (18%), by 1.12 eV at most, and only a higher one for 25. It found one for 1 of the 2 that had none.", "In 14 random cases with no spin in the narrower cells, VASP's r²SCAN+rVV10 gave the saddles' heights over their two ends within 0.008 eV of this program's on average (1.0% of their mean size), and 0.04 eV at worst."], "search": "The learned potential PET-MAD relaxed 40 starts, and then 16 changes to the lowest. Another learned potential relaxed the lowest again, with more starts. DFT relaxed 5 of the proposed structures.", "reaction": "AlCl(g) → AlCl*", "its_energy_eV": {"covered": {"rev-vdW-DF2": -1.85, "r²SCAN+rVV10": -2.29, "optB88-vdW": -1.89, "RPBE": -1.49, "range": "0.80 eV, 43% of their mean size (0.44 eV without RPBE)", "signs": "agree"}, "clean": {"rev-vdW-DF2": -1.69, "r²SCAN+rVV10": -2.0, "optB88-vdW": -1.64, "RPBE": -1.33}}, "rise_from_the_clean_face_eV": {"rev-vdW-DF2": -0.16, "r²SCAN+rVV10": -0.3, "optB88-vdW": -0.26, "RPBE": -0.16, "range": "0.14 eV, 64% of their mean size (0.14 eV without RPBE)", "signs": "agree"}, "in_rev-vdW-DF2": {"bonded": "Al to 4 Al", "bonded_on_the_clean_face": "Al to 4 Al and 1 Cu; Cl to 1 Al", "bonds_to_the_slab_Å": {"Al1–Al(l)": [2.58, 2.65, 2.7, 2.78]}, "own_bonds_Å": {"Al1–Cl2": 2.13}, "bader_charge_e": 0.11, "bader_charges_e": {"Al1": 0.93, "Cl2": -0.82}, "work_function_eV": {"the_layer_alone": 4.32, "with_it": 4.74}, "wavenumbers_cm-1": "46 49 154 163 215 511", "structure_Å": "Al1 0.00 0.00 4.19; Cl2 -0.40 0.22 6.27; Al(l) -1.84 -1.54 2.78; Al(l) 1.27 -1.74 2.78; Al(l) 1.36 1.79 2.70; Al(l) -1.27 1.00 2.10"}, "doubts": ["Some of these results are doubtful; see the notes after them."], "notes_on_the_results": {"doubts": ["AlCl* moves distant atoms of the slab or the layer by up to 0.51 Å, so its energy may include a change of the face itself.", "In rev-vdW-DF2 2 of 5 starts of AlCl* didn't stay as they were. The lowest of those moved an atom of the surface by 1.6 Å, 0.00 eV below the given state."]}, "run_times": ["a search for a fragment's layers with the learned potential PET-MAD (116 atoms): 3,541 s on 16 vCPUs (AMD EPYC).", "anneals by molecular dynamics, and relaxations with a learned potential, and not DFT (111 atoms): 121 s on one shared H100.", "relaxations with a learned potential, and not DFT, 2 runs (111 to 113 atoms): 2 to 8 s each on one shared H100.", "rev-vdW-DF2 relaxation of a slab in our DFT code, 13 runs (111 to 113 atoms): 81 to 347 s each on 16 vCPUs (AMD EPYC, Intel Xeon).", "rev-vdW-DF2 single point on a slab in our DFT code, with a search for lower electronic states, 5 runs (111 to 113 atoms): 62 to 615 s each on 16 vCPUs (AMD EPYC, Intel Xeon).", "a search for a fragment's poses with the learned potential PET-MAD (113 atoms): 182 s on 16 vCPUs (AMD EPYC).", "r²SCAN+rVV10 single point on a slab in our DFT code, with a search for lower electronic states, 2 runs (111 to 113 atoms): 134 to 159 s each on 16 vCPUs (AMD EPYC).", "optB88-vdW single point on a slab in our DFT code, with a search for lower electronic states, 2 runs (111 to 113 atoms): 40 to 56 s each on 16 vCPUs (AMD EPYC).", "RPBE single point on a slab in our DFT code, with a search for lower electronic states, 2 runs (111 to 113 atoms): 53 to 63 s each on 16 vCPUs (AMD EPYC, Intel Xeon).", "rev-vdW-DF2 force constants of an adsorbate by finite differences in our DFT code (113 atoms): 664 s on 16 vCPUs (Intel Xeon)."]}